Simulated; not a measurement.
{"formula": "La6Co2Ru", "space_group": "C2/m", "property": "relaxed structure and formation energy", "method": {"name": "r²SCAN", "program": "dft", "known_error": "On alloys and other crystals with few anions or none in our tests, it missed measured formation enthalpies by 0.05 eV per atom and volumes by 1.5% on average. Its competing phases and elements may have used any of our builds. Put on one zero, their energies agreed within 0.13 meV per atom in nine of ten, but about one magnetic run in fifty ended in another state."}, "notes": ["A learned potential took the relaxation's first steps, and DFT finished it. No distortion of lower symmetry was looked for, except any that an order of spins or orbitals brings, so the crystal may be unstable against one.", "The hull is built from a list of measured and predicted phases of these elements, in the same method. Most of those were relaxed by a learned potential and then loosely by DFT, which in a few left the potential's cell as it was.", "In our tests the cohesive energies of 22 transition metals missed by 0.4 eV per atom on average, and a compound carries its elements' errors in proportion.", "The states at the Fermi level are averaged over about 0.1 eV.", "A label such as La1 counts that element's sites, in the structure's order.", "The formation energy is relative to double hcp La, ferromagnetic fcc Co (lower in r²SCAN than its usual form) and hcp Ru.", "Our list of phases has no other structure of this formula, so none was compared.", "r²SCAN puts the magnetic metals Cr, Fe and Co too low in energy beside many of their compounds, so one that has been made can seem unstable, most of all where that element is among its competing phases. In our tests, the formation energies of CoSb, Co₂P, Zr₂Co, HfCo₂, FeGe, FeSi and Cr₃Si lay about 0.1 to 0.2 eV per atom above measured ones, but those of Pt's alloys with Cr or Fe (CrPt₃, FePt, FePt₃ and Fe₃Pt) lay about as far below."], "caution": "Some of these results are doubtful; see the notes after them.", "structure": {"cell": {"a": 13.879, "b": 3.97, "c": 9.547, "beta": 84.99}, "sites": [["La", "4i", 0.0767, 0, 0.7147], ["La", "4i", 0.3269, 0, 0.6159], ["La", "4i", 0.3606, 0, 0.9755], ["Co", "4i", 0.2829, 0, 0.2986], ["Ru", "2a", 0, 0, 0]], "relaxed_in": "r²SCAN", "before_relaxation": {"source": "a calculated one from the Alexandria database", "space_group": "C2/m", "cell": {"a": 12.826, "b": 3.941, "c": 10.367, "beta": 90.21}, "sites": [["La", "4i", 0.0966, 0, 0.7518], ["La", "4i", 0.3559, 0, 0.5642], ["La", "4i", 0.3598, 0, 0.9102], ["Co", "4i", 0.2507, 0, 0.305], ["Ru", "2a", 0, 0, 0]]}}, "values": {"formation_energy_eV_per_atom": -0.048, "energy_above_hull_meV_per_atom": 119, "cohesive_energy_eV_per_atom": 4.42, "band_gap_eV": 0.0, "states_at_fermi_level_per_eV_per_atom": 0.73, "unenhanced_sommerfeld_coefficient_mJ_per_K2_per_mol_of_atoms": 1.71, "density_g_per_cm3": 6.67, "volume_Å3_per_atom": 29.11, "magnetic_order": "none", "dimensions_of_bonding": 3, "is_polar": false, "nearest_neighbours_Å": {"La–Co": 2.59, "La–Ru": 2.8}, "neighbours": {"La1": "2 Co at 2.78 Å, 1 Ru at 2.84 Å and 7 La at 3.52 to 3.97 Å", "La2": "3 Co (2 at 2.59 and 1 at 3.14 Å, the nearest two 100° apart) and 8 La at 3.51 to 3.97 Å", "La3": "2 Ru at 2.80 Å (90° apart), 1 Co at 3.18 Å and 8 La at 3.51 to 3.97 Å [2 more Co at 3.96 Å]", "Co": "6 La (4 at 2.59 to 2.78 and 2 at 3.14 to 3.18 Å)", "Ru": "6 La (4 at 2.80 and 2 at 2.84 Å) [octahedron, angles 83 to 97°]"}, "shortest_distances_of_other_pairs_Å": {"Co–Co": 3.97, "Ru–Ru": 3.97}, "lowest_mixture_of_other_formulas": [{"formula": "La4Ru", "space_group": "I4_1/amd", "share_of_atoms": 0.556, "formation_energy_eV_per_atom": -0.244, "structure_is_from": "Alexandria"}, {"formula": "LaCo", "space_group": "P6_3/mmc", "share_of_atoms": 0.444, "formation_energy_eV_per_atom": -0.07, "structure_is_from": "our own calculations"}], "energy_above_that_mixture_meV_per_atom": 119}, "notes_on_the_results": {"notes": ["The crystal's relaxation moved far from the starting structure.", "No lower state came from starting with parallel spins."]}, "run_times": {"relaxation_and_ground_state": ["The learned potential PET-OMat, first guess at the structure, which DFT may not use (9 atoms): 9 s on 4 vCPUs (AMD EPYC).", "r²SCAN single point, 2 runs (9 atoms): 24 s (180 k-points, light settings) and 38 s (40 k-points, spin-polarised) on 4 vCPUs (Intel Xeon).", "r²SCAN single point, 3 runs (9 atoms): from 13 s to 19 s (both of those: 180 k-points, spin-polarised, light settings) on 16 vCPUs, summing to 48 s.", "r²SCAN relaxation, 3 runs (9 atoms): from 16 s (144 k-points, 5 steps) to 1.9 min (160 k-points, spin-polarised, 15 steps) on 16 vCPUs (AMD EPYC), summing to 4.0 min.", "r²SCAN single point with band energies (9 atoms, 180 k-points, bands at 232 k-points): 25 s on 16 vCPUs (AMD EPYC).", "Together these used 89 vCPU-minutes."]}}